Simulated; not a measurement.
{"formula": "La3Al2Sn4", "space_group": "C2/m", "property": "plasma frequency and Fermi velocity", "method": {"name": "r²SCAN", "program": "The DFT code and BoltzTraP2 26.3.1", "known_error": "In our tests on 28 metals, its plasma frequencies missed the measured ones by 13% in the median and were mostly too high, most of all in the magnets Fe and FeSn, at 1.7 and 2.6 times the measured."}, "notes": ["BoltzTraP2 interpolated the bands from 4942 irreducible k-points. The sums over the Fermi surface are at 300 K, without spin–orbit coupling. The plasma frequency is Drude's, unscreened. All electrons are taken to have one mean free path λ, which isn't calculated. Correlations that make electrons heavier are left out."], "values": {"plasma_frequency_eV": 3.51, "rms_fermi_velocity_1e5_m_per_s": 5.1, "resistivity_times_mean_free_path_1e-16_ohm_m2": 21.7, "lowest_plasma_frequency_eV": 2.94, "highest_plasma_frequency_eV": 3.97, "resistivity_times_mean_free_path_along_best_axis_1e-16_ohm_m2": 17.9, "resistivity_times_mean_free_path_along_worst_axis_1e-16_ohm_m2": 28.8}, "structure": {"cell": {"a": 12.235, "b": 4.598, "c": 9.241, "beta": 100.7}, "sites": [["La", "2a", 0, 0, 0], ["La", "4i", 0.331, 0, 0.334], ["Al", "4i", 0.3571, 0, 0.6874], ["Sn", "4i", 0.0375, 0, 0.3597], ["Sn", "4i", 0.3076, 0, 0.9597]], "relaxed_in": "r²SCAN", "starting_structure": "a calculated one from the Alexandria database"}, "ground_state": {"method": "r²SCAN", "program": "dft", "energy_above_hull_meV_per_atom": 66, "magnetic_order": "none"}, "notes_on_the_results": {"notes": ["The plasma frequency is 3.97 eV at 19° from [10−1], 3.53 along b and 2.94 at 3° from [101], with a root mean square of 3.51. On their own k-mesh, these sums have 0.51 states per eV and atom at the Fermi level.", "The resistivity times λ is 17.9 × 10⁻¹⁶ Ω m² at 19° from [10−1], 21.1 along b and 28.8 at 3° from [101], with a harmonic mean of 21.7."]}, "run_times": {"this_property": ["r²SCAN single point with band energies, 11 runs (9 atoms, 200 k-points): from 12 s (bands at 86 k-points) to 62 s (bands at 1,640 k-points) on 16 vCPUs, summing to 6.4 min.", "BoltzTraP2, band interpolation and Boltzmann transport, 4 runs (9 atoms, 7 bands): from 3 s (86 irreducible k-points) to 14 s (1,640 irreducible k-points) on 4 vCPUs (AMD EPYC), summing to 24 s.", "BoltzTraP2, band interpolation and Boltzmann transport (9 atoms, 7 bands, 4,942 irreducible k-points): 74 s on 32 vCPUs (Intel Xeon).", "Together these used 2.4 vCPU-hours."]}}